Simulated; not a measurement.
{"formula": "GaAl3P4", "space_group": "P-43m", "property": "a dopant's or impurity's charge states, levels and formation energy", "of": {"defect": "Co on Al's site"}, "series": ["Guests on Al's site in GaAl3P4 (P-43m)", "Co on Al's site in different crystals"], "results": {"r²SCAN": {"method": {"name": "r²SCAN supercell at one k-point, searched from several starting structures in PBEsol, corrected for its size, and set against HSE06's band edges, with the energies of the states that are stable or nearly so from a larger supercell of 96 atoms", "program": "VASP 6.6.1 for the supercells and the alignment of the band edges, and our DFT code for the host's permittivities, gap in HSE06 and competing phases, with our own scripts for the search, the relaxations and the size correction", "known_error": "As it's run here, against 45 measured levels of 3d metals on a site (19 in Si or Ge), this method was 0.21 eV off on average, or 17% of the gap (101% at worst), and mostly too high, where guessing mid-gap is 24% off. Any that it didn't find in the gap (8) count as at its edge. That missed our pass mark, since it often mistook the change from one guest to another. As it's run here, 30 levels of 3d metals were 0.19 eV from measured ones on average, or 22% of their mean depth, and mostly too high. Any that it didn't find in the gap (1) count as at its edge. The tests of the method as it's run here weren't blind: the calculation, and our rules for which values count, were refined after results on those cases had been seen, though nothing was fitted to them. With earlier builds and no larger supercell, a blind test passed our mark on 28 levels of Ti to Cu, nearly all in tetrahedral semiconductors, whose depths were 0.18 eV from measured ones on average (21% of the mean depth), though both in gaps of over 3.5 eV were 0.8 eV too high. Formation energies were checked only for 8 interstitial 3d metals in Si, and were 0.43 eV (16%) from measured ones on average, and mostly too low.", "formation_energies": "They are VASP's, all lowered by 0.03 eV, which is our DFT code's difference from it on single points at a charge of −1, each with its own elements. That is because VASP's PAW files here are lighter."}, "values": {"host_band_gap_in_HSE06_eV": 2.31, "stable_charges": [1, 0, -1], "transition_levels": [{"charges": "+1/0", "above_valence_band_eV": 0.43, "below_conduction_band_eV": 1.87}, {"charges": "0/-1", "above_valence_band_eV": 0.72, "below_conduction_band_eV": 1.58}], "formation_energy_with_fermi_level_at_valence_band_top_eV": {"+2": 1.62, "+1": 1.58, "0": 2.01, "-1": 2.73, "-2": 5.24}, "formation_energy_with_fermi_level_in_mid_gap_eV": 1.58, "growth_for_these_energies": {"favours_the_defect": "most", "chemical_potentials_from_elements_at_0_K_eV": {"Co": -0.53, "Al": -0.98}, "in_equilibrium_with": ["solid CoP from the Materials Project", "solid AlP from the Materials Project"]}, "unpaired_electrons": {"+1": 1, "0": null, "-1": 3}}, "bader_charges": {"method": "Bader's partition of r²SCAN's density in our DFT code, on VASP's structures and spins, in units of e. They are usually much smaller than formal charges.", "by_the_cell's_charge": {"+1": {"guest": 0.45, "atom_that_it_replaces": 2.21, "nearest_neighbours": [{"element": "P", "count": 4, "mean_charge": -1.32, "in_the_perfect_crystal": -1.89}]}, "0": {"guest": 0.54, "atom_that_it_replaces": 2.21, "nearest_neighbours": [{"element": "P", "count": 4, "mean_charge": -1.46, "in_the_perfect_crystal": -1.89}]}, "−1": {"guest": 0.62, "atom_that_it_replaces": 2.21, "nearest_neighbours": [{"element": "P", "count": 4, "mean_charge": -1.6, "in_the_perfect_crystal": -1.89}]}}}, "second_code": {"method": "Our DFT code repeated the stable states in r²SCAN as single points on VASP's structures and spins, with its own PAW files and its own energies of the elements. It then searched each for a lower electronic state, with the spin free and the atoms held. The structures, the band edges, any change in a larger supercell and any hydrogen-like estimate are taken from the first calculation, so those aren't checked.", "levels_above_valence_band": {"(+1/0)": {"VASP_eV": 0.43, "dft_eV": 0.42, "difference_as_percent_of_the_gap": -0.5}, "(0/−1)": {"VASP_eV": 0.72, "dft_eV": 0.7, "difference_as_percent_of_the_gap": -0.8}}, "formation_energy_from_the_elements_in_mid_gap": {"VASP_eV": 2.07, "dft_eV": 2.03, "difference_as_percent": -1.5}, "search_by_charge": {"+1": "It found no state more than 0.05 eV lower.", "0": "It found no state more than 0.05 eV lower.", "−1": "It found no state more than 0.05 eV lower."}}}, "HSE06": {"method": {"name": "HSE06 supercell at one k-point, with the atoms relaxed from where r²SCAN left them after a search in PBEsol, and corrected for its size, with r²SCAN's changes of energy in a larger supercell of 96 atoms", "program": "Our DFT code, after the semilocal runs in VASP 6.6.1, with our own scripts for the search, the relaxations and the size correction", "known_error": "As it's run here, against 45 measured levels of 3d metals on a site (19 in Si or Ge), this method was 0.18 eV off on average, or 16% of the gap (101% at worst), where guessing mid-gap is 24% off. Any that it didn't find in the gap (7) count as at its edge. That missed our pass mark, since it often mistook the change from one guest to another. As it's run here, 30 levels of 3d metals were 0.18 eV from measured ones on average, or 21% of their mean depth. Any that it didn't find in the gap (5) count as at its edge. The tests of the method as it's run here weren't blind: the calculation, and our rules for which values count, were refined after results on those cases had been seen, though nothing was fitted to them."}, "values": {"host_band_gap_eV": 2.31, "stable_charges": [1, 0, -1], "transition_levels": [{"charges": "+1/0", "above_valence_band_eV": 0.08, "below_conduction_band_eV": 2.22}, {"charges": "0/-1", "above_valence_band_eV": 0.36, "below_conduction_band_eV": 1.94}], "capture_of_a_carrier": {"charge_before": 0, "captures": "electron", "zero_phonon_line_eV": 1.94, "relaxation_energy_eV": 0.18, "mean_phonon_energy_meV": 36, "huang_rhys_factor": 5.1, "classical_barrier_to_nonradiative_capture_eV": 4.2, "emission_peak_if_radiative_eV": 1.76, "emission_width_at_300_K_eV": 0.25}}, "second_code": {"method": "For a random sample, VASP repeated this study in HSE06 with its own PAW files, from the same structures of r²SCAN's, which it relaxed. It shares the host's gap, the step from the supercell's k-point to the valence-band top, the permittivity and r²SCAN's changes in a larger supercell. It tried only the spins that r²SCAN had, and made no search for a lower state.", "levels_above_valence_band": {"(+1/0)": {"dft_eV": 0.09, "VASP_eV": 0.1, "difference_as_percent_of_the_gap": 0.6}, "(0/−1)": {"dft_eV": 0.36, "VASP_eV": 0.38, "difference_as_percent_of_the_gap": 0.6}}, "formation_energy_from_the_elements_in_mid_gap": {"dft_eV": 1.28, "VASP_eV": 1.17, "difference_as_percent": -8.4}}}, "DD-RSH-CAM": {"method": {"name": "DD-RSH-CAM supercell at one k-point, with the atoms relaxed from where r²SCAN left them after a search in PBEsol, and corrected for its size, with r²SCAN's changes of energy in a larger supercell of 96 atoms", "program": "Our DFT code, after the semilocal runs in VASP 6.6.1, with our own scripts for the search, the relaxations and the size correction", "known_error": "As it's run here, against 42 measured levels of 3d metals on a site (19 in Si or Ge), this method was 0.23 eV off on average, or 19% of the gap (89% at worst), where guessing mid-gap is 24% off. Any that it didn't find in the gap (7) count as at its edge. That missed our pass mark, since it often mistook the change from one guest to another. It gave no value for 3 more. As it's run here, 27 levels of 3d metals were 0.44 eV from measured ones on average, or 51% of their mean depth. We count that as a miss. Any that it didn't find in the gap (7) count as at its edge. It gave no value for 3 more, which may be the harder ones. The tests of the method as it's run here weren't blind: the calculation, and our rules for which values count, were refined after results on those cases had been seen, though nothing was fitted to them."}, "values": {"stable_charges": null, "transition_levels": null}, "second_code": {"method": "For a random sample, VASP repeated this study in DD-RSH-CAM with its own PAW files, from the same structures of r²SCAN's, which it relaxed. It shares the host's gap, the step from the supercell's k-point to the valence-band top, the permittivity and r²SCAN's changes in a larger supercell. It tried only the spins that r²SCAN had, and made no search for a lower state."}}}, "formation_energy_from_the_elements_in_mid_gap": {"about": "The guest comes from its element at 0 K, and any atom that it replaces returns to its own, so no compound limits their chemical potentials. The Fermi level is in the middle of HSE06's gap, and each method has its own lowest charge there. The elements have r²SCAN's structures and magnetic orders in each method, but for weak moments and moves worth under 0.05 eV, and any change that r²SCAN found in a larger supercell is added in each. Unless it's noted otherwise, the r²SCAN and rev-vdW-DF2 values are VASP's, shifted by our DFT code's difference from it on single points in r²SCAN. The HSE06 value comes from the same code and supercells as its levels, with no dispersion forces. The rev-vdW-DF2 value comes from single points in VASP on r²SCAN's structures and spins, at each charge within 0.5 eV of the lowest in r²SCAN. HSE06's and rev-vdW-DF2's formation energies haven't been checked against measurements. HSE06's value rests on elemental Co, and a hybrid is poorly suited to a magnetic metal.", "r²SCAN": {"program": "VASP, shifted towards our DFT code", "charge": -1, "energy_eV": 2.03}, "HSE06": {"program": "our DFT code", "charge": -1, "energy_eV": 1.28, "by_charge_with_fermi_level_at_valence_band_top_eV": {"+1": 1.99, "0": 2.07, "−1": 2.44}}, "rev-vdW-DF2": {"program": "VASP, shifted towards our DFT code", "charge": -1, "energy_eV": 2.34}, "agreement": {"on_the_sign": "they agree", "spread_eV": 1.06, "spread_as_percent_of_the_mean_size": 56}}, "explaining_quantities": {"about": "These are for the first supercell, and the charges that came out stable, except those whose energy is only an estimate. Each functional relaxes from the last one's structure, and stops once it's predicted to gain under 8 meV more (16 in r²SCAN, after its first step), so distances may be a few hundredths of an Å off its own minimum, or still the last one's. One k-point can split bonds that should be equal, by as much as 6% for a soft centre in a narrow gap, and so a splitting of that size doesn't show a real distortion. A guest's move off its site may be false too. Orbitals are Kohn–Sham ones at the supercell's one k-point, which misses the band edges, and count from that functional's own valence-band top with no correction for the cell's charge, so they aren't transition levels. The nearest atoms needn't all be bonded.", "host_band_edges_on_r²SCAN's_structure_with_the_mean_potentials_aligned": {"r²SCAN": {"valence_band_top_eV": 0.0, "conduction_band_bottom_eV": 1.94}, "HSE06": {"valence_band_top_eV": -0.29, "conduction_band_bottom_eV": 2.02}}, "host_static_permittivity_in_r²SCAN_principal_values": [10.0, 10.0, 10.0], "r²SCAN": {"moments_and_shares": "within VASP's atomic spheres", "nearest_atoms_of_the_replaced_atom_Å": {"P": [2.37, 2.37, 2.37, 2.37]}, "by_charge": {"+1": {"nearest_atoms_Å": {"P": [2.21, 2.21, 2.22, 2.22]}, "guest_off_its_site_Å": 0.04, "largest_move_of_a_host_atom_Å": 0.19, "the_cell's_moment_μB": 1, "moment_on_the_guest_μB": 0.98, "highest_filled_orbital": {"eV": -0.12, "percent_on_the_guest": 36}, "lowest_empty_orbital": {"eV": 0.35, "percent_on_the_guest": 46}}, "0": {"is_settled": false, "nearest_atoms_Å": {"P": [2.25, 2.25, 2.25, 2.25]}, "guest_off_its_site_Å": 0.0, "largest_move_of_a_host_atom_Å": 0.15, "the_cell's_moment_μB": 2, "moment_on_the_guest_μB": 1.67, "highest_filled_orbital": {"eV": 0.06, "percent_on_the_guest": 34}, "lowest_empty_orbital": {"eV": 0.43, "percent_on_the_guest": 43}}, "-1": {"nearest_atoms_Å": {"P": [2.29, 2.3, 2.3, 2.3]}, "guest_off_its_site_Å": 0.0, "largest_move_of_a_host_atom_Å": 0.07, "the_cell's_moment_μB": 3, "moment_on_the_guest_μB": 2.2, "highest_filled_orbital": {"eV": 0.2, "percent_on_the_guest": 35}, "lowest_empty_orbital": {"eV": 1.87, "percent_on_the_guest": 81}}}}, "HSE06": {"moments_and_shares": "Hirshfeld's and Voronoi's, in our DFT code", "nearest_atoms_of_the_replaced_atom_Å": {"P": [2.37, 2.37, 2.37, 2.37]}, "by_charge": {"+1": {"nearest_atoms_Å": {"P": [2.3, 2.32, 2.32, 2.33]}, "guest_off_its_site_Å": 0.02, "largest_move_of_a_host_atom_Å": 0.1, "the_cell's_moment_μB": 1, "moment_on_the_guest_μB": 2.03, "highest_filled_orbital": {"eV": -0.36, "percent_on_the_guest": 8}, "lowest_empty_orbital": {"eV": 0.32, "percent_on_the_guest": 14}}, "0": {"nearest_atoms_Å": {"P": [2.33, 2.33, 2.33, 2.33]}, "guest_off_its_site_Å": 0.0, "largest_move_of_a_host_atom_Å": 0.09, "the_cell's_moment_μB": 2, "moment_on_the_guest_μB": 2.24, "highest_filled_orbital": {"eV": -0.17, "percent_on_the_guest": 10}, "lowest_empty_orbital": {"eV": 0.43, "percent_on_the_guest": 16}}, "-1": {"nearest_atoms_Å": {"P": [2.34, 2.34, 2.34, 2.34]}, "guest_off_its_site_Å": 0.0, "largest_move_of_a_host_atom_Å": 0.03, "the_cell's_moment_μB": 3, "moment_on_the_guest_μB": 2.5, "highest_filled_orbital": {"eV": -0.06, "percent_on_the_guest": 12}, "lowest_empty_orbital": {"eV": 2.73, "percent_on_the_guest": 23}}}}, "DD-RSH-CAM": {"moments_and_shares": "Hirshfeld's and Voronoi's, in our DFT code", "nearest_atoms_of_the_replaced_atom_Å": {"P": [2.37, 2.37, 2.37, 2.37]}, "by_charge": {"+1": {"is_settled": false, "nearest_atoms_Å": {"P": [2.4, 2.42, 2.43, 2.45]}, "guest_off_its_site_Å": 0.0, "largest_move_of_a_host_atom_Å": 0.09, "the_cell's_moment_μB": 1, "moment_on_the_guest_μB": 2.59, "highest_filled_orbital": {"eV": -0.4, "percent_on_the_guest": 6}, "lowest_empty_orbital": {"eV": 0.4, "percent_on_the_guest": 9}}, "0": {"is_settled": false, "nearest_atoms_Å": {"P": [2.4, 2.4, 2.42, 2.44]}, "guest_off_its_site_Å": 0.01, "largest_move_of_a_host_atom_Å": 0.09, "the_cell's_moment_μB": 2, "moment_on_the_guest_μB": 2.68, "highest_filled_orbital": {"eV": -0.25, "percent_on_the_guest": 7}, "lowest_empty_orbital": {"eV": 0.43, "percent_on_the_guest": 9}}, "-1": {"is_settled": false, "nearest_atoms_Å": {"P": [2.4, 2.4, 2.4, 2.4]}, "guest_off_its_site_Å": 0.0, "largest_move_of_a_host_atom_Å": 0.03, "the_cell's_moment_μB": 3, "moment_on_the_guest_μB": 2.78, "highest_filled_orbital": {"eV": -0.16, "percent_on_the_guest": 8}, "lowest_empty_orbital": {"eV": 3.0, "percent_on_the_guest": 3}}}}}, "structure": {"host": {"relaxed_in": "r²SCAN", "relaxed_by": "our DFT code", "cell": {"a": 5.473}, "sites": [["Ga", "1a", 0, 0, 0], ["Al", "3c", 0, 0.5, 0.5], ["P", "4e", 0.2502, 0.2502, 0.2502]], "starting_structure": "an ordered model of a disordered alloy, made by putting other elements into a structure from the Materials Project or the Crystallography Open Database and relaxing it with the learned potential PET-OMat"}, "defect_in_r²SCAN": {"supercell_vectors_Å": [[-5.473, -5.473, 5.473], [-5.473, 5.473, 5.473], [-5.473, 0.0, -10.945]], "the_16_nearest_atoms_from_the_guest_by_charge_Å": {"+1": [["P", 1.3, 1.29, 1.24], ["P", -1.31, 1.31, -1.21], ["P", 1.36, -1.19, -1.28], ["P", -1.35, -1.18, 1.3], ["Ga", -0.04, -2.63, -2.68], ["Ga", 0.04, -2.63, 2.7], ["Al", -2.75, -2.66, -0.01], ["Ga", 0.02, 2.73, -2.68], ["Al", 2.76, -2.66, 0.03], ["Ga", -0.02, 2.73, 2.7], ["Al", -2.74, 0.01, -2.69], ["Al", 2.74, 0.01, 2.71], ["Al", 2.74, 2.76, -0.04], ["Al", 2.77, 0.07, -2.74], ["Al", -2.75, 2.77, 0.06], ["Al", -2.76, 0.08, 2.76]], "0, not settled": [["P", 1.33, 1.24, 1.33], ["P", -1.34, 1.24, -1.33], ["P", -1.34, -1.23, 1.34], ["P", 1.34, -1.23, -1.33], ["Al", -2.71, -2.67, -0.01], ["Al", 2.71, -2.67, 0.01], ["Ga", 0.01, -2.67, 2.71], ["Ga", 0.0, 2.67, -2.71], ["Ga", 0.0, -2.68, -2.71], ["Al", 2.71, 2.68, -0.01], ["Ga", 0.0, 2.67, 2.72], ["Al", -2.71, 2.68, 0.01], ["Al", -2.75, -0.01, -2.75], ["Al", 2.75, -0.01, 2.75], ["Al", 2.77, 0.0, -2.76], ["Al", -2.77, 0.01, 2.77]], "-1": [["P", 1.33, 1.32, 1.32], ["P", -1.33, 1.32, -1.32], ["P", 1.33, -1.32, -1.32], ["P", -1.33, -1.32, 1.32], ["Ga", 0.02, 2.71, 2.71], ["Ga", -0.02, 2.71, -2.71], ["Al", -2.71, 0.02, -2.71], ["Al", -2.71, 2.72, -0.02], ["Al", 2.72, 0.02, 2.71], ["Ga", -0.03, -2.72, 2.71], ["Al", -2.71, -2.72, 0.02], ["Al", 2.71, 2.72, 0.01], ["Ga", 0.03, -2.72, -2.72], ["Al", 2.72, -2.72, -0.02], ["Al", -2.71, -0.02, 2.72], ["Al", 2.72, -0.02, -2.72]]}}}, "notes": {"on all the methods": ["Charges from +2 to −4 were calculated, in a supercell of 48 atoms whose images lie 9.5 Å apart. There, at one mean-value k-point, away from Γ, VASP relaxed 55 defect structures with PBEsol, and then, with r²SCAN, the best at each charge that the defect held. A relaxation stops, often at its first step in the second functional, once it is predicted to gain under 4 meV more in the first or 8 meV in the second (16 after its first step), and that gain is counted. One that runs out of steps may have up to 50 meV left. The size correction (after Kumagai and Oba) uses a static permittivity of 10.0. Of the structures in PBEsol, 20 began from random distortions, at charges of +2, +1, 0, −1 and −2. Where PBEsol left other forms near the best there, the lowest few were relaxed in r²SCAN too. That stage found no clearly lower state that is counted.", "An electron that might trap itself beside it wasn't sought.", "Every value leaves out spin–orbit coupling, which in r²SCAN narrows the host's gap by 0.02 eV (1%).", "The host was relaxed with its symmetry kept. On a coarser k-mesh that both codes took, VASP's gap with the supercell's PAW files differs from our DFT code's in HSE06 by +0.003 eV (+0.1%), and in DD-RSH-CAM by +0.009 eV (+0.4%).", "DD-RSH-CAM's share of exact exchange comes from the electronic permittivity in r²SCAN, and wasn't made self-consistent. Fitted to the screening in the random-phase approximation on r²SCAN's bands, its inverse range is 1.24 Å⁻¹.", "The search can still miss a lower structure. In 91 settled defects of a random sample, twelve further random starting structures at each charge that they held lowered the least energy at some Fermi level by over 0.1 eV in 11, in r²SCAN's first supercell. The median of those falls was 0.4 eV (17% of the gap), and the largest 1.9 eV. Counting unstable charges too, 27 of 424 states fell by over 0.1 eV. This record's values include no such further random structures.", "To scale any error here, 0.1 eV is 4.3% of this crystal's gap in HSE06. The tests and other runs of ours that the methods' notes cite mostly used earlier builds of the programs."], "on r²SCAN": ["Aligned by the mean electrostatic potential, HSE06's valence-band top lies 0.29 eV below r²SCAN's, and its conduction-band bottom 0.08 eV above r²SCAN's, whose gap is 1.94 eV with the supercell's settings. Unless it is said below, a deep level stays put while those edges move, so its depth changes by that edge's shift.", "With r²SCAN, VASP also relaxed the states that are stable or nearly so in a larger supercell, of 96 atoms whose images lie 13.4 Å apart, and corrected them likewise. That changed their energies by −0.37 eV at +2, −0.26 eV at +1, −0.10 eV at 0, −0.04 eV at −1 and −0.02 eV at −2. The results include those changes, while the structures and the relaxation that follows a capture are the first cell's. Any other charge takes the change of the nearest one that was repeated. Counting from the valence-band top, the first cell alone gave (+1/0) at 0.27 eV; (0/−1) at 0.66 eV. A still larger cell might move (+1/0) by up to as much again, either way.", "At a charge of 0, with two unpaired electrons and 95% of the atoms' spin on one Co, it has 4 P at 2.25 Å, where Al had 4 P at 2.37 Å. At a charge of −1, with three unpaired electrons and 89% of the atoms' spin on one Co, it has 4 P at 2.30 Å, where Al had 4 P at 2.37 Å. At a charge of +1, with one unpaired electron and 84% of the atoms' spin on one Co, it has 4 P at 2.21 Å, where Al had 4 P at 2.37 Å.", "These energies put the crystal 3 meV per atom above its competing phases of other formulas, which is within the functional's error, so it is taken as level with them, which narrows the chemical potentials' range or fixes them.", "The atoms then move, by 1.8 amu^½ Å in mass-weighted distance, and give 0.28 eV to phonons, so the emission peaks at 1.30 eV. Of that relaxation, 0.06 eV is the correction for the cell's size, mostly for the ions' polarisation beyond it. The motion and its forces are only those within the cell. By the forces that set off that motion, the phonons' mean energy is 37 meV, and so the Huang–Rhys factor is 7.7. That makes the band 0.24 eV wide at half its height in the cold, and 0.31 eV at 300 K. The two states' parabolas cross 1.5 eV up, which is the classical barrier to capture without light. Any error in HSE06's gap passes into these energies. Stiff modes rule the phonons' mean energy, so the Huang–Rhys factor is a lower bound. This isn't the light of a transition within Co's own d or f shells, which wasn't calculated. In our tests of an earlier version of this method in GaN, emission peaks were 0.15 to 0.9 eV too low, or 4 to 26% of its gap.", "Where Co has a partly filled d or f shell, its levels are less sure, since r²SCAN misplaces such a shell. The spin isn't settled, since in the first supercell, with four unpaired electrons the charge of 0 lies only about 0.12 eV higher than with two.", "With the Fermi level at the valence-band top, the formation energy is 8.60 eV at a charge of −3 and 12.55 eV at −4. By these runs those charges are never stable, and in a larger cell the defect may not keep them.", "The chemical potentials rest on energies at 0 K in r²SCAN, by our DFT code, of the elements, the host and any competing phases, each relaxed within its symmetry and searched for lower magnetic states in small cells. Those phases were picked from lists of known and predicted crystals by earlier calculations and learned potentials' estimates, so one may have been missed. Unmeasured cells that seem to be only the host with a little of the guest weren't counted.", "The formation energy depends only on the difference between the two chemical potentials, and other pairs may give the same.", "Only the nearest neighbours are listed, so longer bonds may be left out."], "on HSE06": ["Our DFT code then relaxed the perfect cell and nine of the defect's structures in HSE06, on the same lattice. The perfect cell's atoms hardly moved. The valence-band top and the gap of 2.31 eV are HSE06's by our DFT code for the crystal's own cell, whose atoms were relaxed likewise, but on a k-mesh and with its symmetry kept. That hardly changed the gap.", "At each structure's end our DFT code searched for a lower electronic state, with the net spin free. The atoms were held in that search, so it can miss a state that is lower only once they have moved. At a charge of +2 the state that counts is that search's, with opposed moments and no net spin, and lies 0.26 eV below the state with no net spin from which the search began, which is part of its gain on relaxing. At a charge of −4 it found a state 0.46 eV lower, with a net moment of 0.0 μB, which isn't counted, since a carrier is in a band or a wide orbital there, which gains too much by exchange with itself in so small a cell.", "With r²SCAN, VASP also relaxed the states that are stable or nearly so in a larger supercell, of 96 atoms whose images lie 13.4 Å apart, and corrected them likewise. That changed their energies by −0.37 eV at +2, −0.26 eV at +1, −0.10 eV at 0, −0.04 eV at −1 and −0.02 eV at −2. HSE06 wasn't run in that cell, and its energies at those charges are given the same changes. A still larger cell might move a level by up to as much again, either way. Any other charge takes the change of the nearest one that was repeated.", "As the Fermi level rises through the gap, the defect's charge goes from +1 to 0, then −1. (+1/0) lies 0.08 eV above the valence-band top and 2.22 eV below the conduction-band bottom. (0/−1) lies 0.36 eV above the valence-band top and 1.94 eV below the conduction-band bottom.", "Counting from the valence-band top, the study from r²SCAN's energies, in the same gap, has (+1/0) at 0.43 eV; (0/−1) at 0.72 eV.", "At a charge of 0, with two unpaired electrons and 86% of the atoms' spin on one Co, it has 4 P at 2.33 Å, where Al had 4 P at 2.37 Å. At a charge of +1, with one unpaired electron and 66% of the atoms' spin on one Co, it has 4 P at 2.30 to 2.33 Å, where Al had 4 P at 2.37 Å. At a charge of −1, with three unpaired electrons and 83% of the atoms' spin on one Co, it has 4 P at 2.34 Å, where Al had 4 P at 2.37 Å.", "In HSE06 some of the charge is in a band at a charge of −3, so that state is left out.", "The defect's own relaxation in HSE06 gained 0.26 eV at +2, 0.15 eV at +1, 0.10 eV at 0, 0.06 eV at −1, 0.02 eV at −2 and 0.01 eV at −4.", "At a charge of 0 the defect can capture an electron from the conduction-band bottom, which frees 1.94 eV. The atoms then move, by 1.5 amu^½ Å in mass-weighted distance, and give 0.18 eV to phonons, so the emission peaks at 1.76 eV. Of that relaxation, 0.06 eV is the correction for the cell's size, mostly for the ions' polarisation beyond it. The motion and its forces are only those within the cell. By the forces that set off that motion, the phonons' mean energy is 36 meV, and so the Huang–Rhys factor is 5.1. That makes the band 0.19 eV wide at half its height in the cold, and 0.25 eV at 300 K. The two states' parabolas cross 4.2 eV up, which is the classical barrier to capture without light. Any error in HSE06's gap passes into these energies. Stiff modes rule the phonons' mean energy, so the Huang–Rhys factor is a lower bound. This isn't the light of a transition within Co's own d or f shells, which wasn't calculated. This hybrid's light, as it's calculated here, wasn't checked against measurement.", "Where Co has a partly filled d or f shell, its levels are less sure, since its starting structures and spins come from semilocal functionals, and a hybrid too can misplace such a shell.", "The level (+1/0) lies so near the valence-band top that the charge +1 may not be stable.", "Only the nearest neighbours are listed, so longer bonds may be left out."], "on DD-RSH-CAM": ["Our DFT code then relaxed the perfect cell and nine of the defect's structures in DD-RSH-CAM, on the same lattice. The perfect cell's atoms moved by up to 0.01 Å, which gained 0.01 eV, and the defect's structures were given the same moves beforehand. The valence-band top and the gap of 2.46 eV are DD-RSH-CAM's by our DFT code for the crystal's own cell, whose atoms were relaxed likewise, but on a k-mesh and with its symmetry kept. That widened the gap by 0.01 eV. DD-RSH-CAM's share of exact exchange falls from 100% at short range to 13% at long range, which is the inverse of the crystal's electronic permittivity, and is half way between at 0.4 Å.", "At each structure's end our DFT code searched for a lower electronic state, with the net spin free. The atoms were held in that search, so it can miss a state that is lower only once they have moved. At a charge of +2 the state that counts is that search's, with opposed moments and no net spin, and lies 2.93 eV below the state with no net spin from which the search began, which is part of its gain on relaxing. At a charge of −2 it found a state 0.47 eV lower, with a net moment of 2.0 μB, which isn't counted, since a carrier is in a band or a wide orbital there, which gains too much by exchange with itself in so small a cell.", "With r²SCAN, VASP also relaxed the states that are stable or nearly so in a larger supercell, of 96 atoms whose images lie 13.4 Å apart, and corrected them likewise. That changed their energies by −0.37 eV at +2, −0.26 eV at +1, −0.10 eV at 0, −0.04 eV at −1 and −0.02 eV at −2. DD-RSH-CAM wasn't run in that cell, and its energies at those charges are given the same changes. A still larger cell might move a level by up to as much again, either way. Any other charge takes the change of the nearest one that was repeated.", "Its levels in DD-RSH-CAM aren't settled, since at a charge of +1 a carrier has a wide orbital, which in so small a cell gains up to 0.2 eV too much by exchange with itself.", "Counting from the valence-band top, the study from r²SCAN's energies, in HSE06's gap of 2.3 eV, has (+1/0) at 0.43 eV; (0/−1) at 0.72 eV.", "These further numbers aren't settled. By DD-RSH-CAM's own states, at +2, +1, 0, −1, −2, −3 and −4, (+1/0) lies 0.10 eV above the valence-band top, and (0/−1) lies 0.33 eV above the valence-band top. The energy of so spread a hole depends on the cell. At its one k-point, the perfect crystal's highest filled level lies 0.52 eV below the valence-band top, and the hole gains up to 0.24 eV by exchange with itself."]}, "run_times": ["HSE06 single point, with a search for lower states, in our DFT code, 2 runs (48 atoms): 117 to 295 s each on 8 vCPUs (AMD EPYC, Intel Xeon).", "HSE06 relaxation, with a search for lower states, in our DFT code, 10 runs (48 atoms): 138 to 1,241 s each on 8 vCPUs (AMD EPYC, Intel Xeon).", "HSE06 band edges of the host in our DFT code, 2 runs (8 atoms): 9 to 33 s each on 16 vCPUs (AMD EPYC, Intel Xeon).", "HSE06 relaxation of the host's own cell in our DFT code (8 atoms): 13 s on 8 vCPUs (AMD EPYC).", "DD-RSH-CAM single point, with a search for lower states, in our DFT code (48 atoms): 145 s on 8 vCPUs (AMD EPYC).", "DD-RSH-CAM relaxation, with a search for lower states, in our DFT code, 10 runs (48 atoms): 147 to 3,487 s each on 8 vCPUs (AMD EPYC, Intel Xeon).", "DD-RSH-CAM band edges of the host in our DFT code, 2 runs (8 atoms): 9 to 14 s each on 16 vCPUs (AMD EPYC).", "DD-RSH-CAM relaxation of the host's own cell in our DFT code (8 atoms): 17 s on 8 vCPUs (AMD EPYC).", "HSE06 single point of a reference in our DFT code, 2 runs (1 to 2 atoms): 7 to 239 s each on 8 vCPUs (AMD EPYC).", "r²SCAN single point, with a search for lower states, in our DFT code, 4 runs (48 atoms): 29 to 179 s each on 8 vCPUs (AMD EPYC, Intel Xeon).", "r²SCAN single point of a reference in our DFT code, 2 runs (1 to 2 atoms): 3 to 28 s each on 8 vCPUs (AMD EPYC)."]}